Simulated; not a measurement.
{"formula": "CsPuGeS4", "space_group": "P-1", "property": "relaxed structure and formation energy", "method": {"name": "r²SCAN+rVV10", "program": "dft", "known_error": "On compounds of Pa to Cm in our tests, with or without rVV10, it missed over 50 measured formation enthalpies by 0.07 to 0.08 eV per atom and 147 volumes by 2.2% on average."}, "notes": ["A learned potential took the relaxation's first steps, and DFT finished it. No distortion of lower symmetry was looked for, except any that an order of spins or orbitals brings, so the crystal may be unstable against one.", "The values with spin–orbit coupling rest on a further run, with no atom moved and the spins started along c. All the others leave it out. With Pa to Cm we haven't tested the coupling's effect on the formation energy against measurement, and it can differ much between functionals and between programs.", "The hull is built from a list of measured and predicted phases of these elements, in the same method. Most of those were relaxed by a learned potential and then loosely by DFT, which in a few left the potential's cell as it was.", "In our tests the cohesive energies of Th to Cm missed by up to 1 eV per atom.", "The density takes Pu's mass number as 244.", "A label such as S1 counts that element's sites, in the structure's order.", "Our list of phases has no other structure of this formula, so none was compared.", "A partly filled 5f shell has several states in r²SCAN, and a calculation can end in one that is up to 0.1 eV per atom above the lowest, with another gap and another ranking of the magnetic orders. An order of the 5f electrons can distort a crystal far more here than it really does: in our tests it strained a cubic one by 3.5%.", "The moments on plutonium are the spins alone, without the orbital moment, which opposes the spin and is usually as large or larger. The real moments on plutonium, and their order, may be quite different, or they may vanish. With five 5f electrons plutonium's real moment is about 1 μB at most, and with six it is zero, so a larger spin here doesn't mean a larger real moment.", "Plutonium has no stable isotope, so this crystal is radioactive.", "With spin–orbit coupling a gap in r²SCAN+rVV10 is usually too narrow, so it needn't be nearer the real one than the gap without.", "r²SCAN+rVV10 can choose the wrong magnetic order, or give one to a crystal that really has none."], "caution": "Some of these results are doubtful; see the notes after them.", "structure": {"cell": {"a": 6.565, "b": 6.762, "c": 9.338, "alpha": 89.41, "beta": 71.04, "gamma": 83.78}, "sites": [["Cs", "2i", 0.2374, 0.2513, 0.0595], ["Pu", "2i", 0.2673, 0.2913, 0.5473], ["Ge", "2i", 0.2838, 0.7496, 0.3305], ["S", "2i", 0.0776, 0.7227, 0.5696], ["S", "2i", 0.0799, 0.7668, 0.1851], ["S", "2i", 0.4731, 0.5172, 0.7149], ["S", "2i", 0.4902, 0.9926, 0.3097]], "relaxed_in": "r²SCAN+rVV10", "before_relaxation": {"source": "a calculated one from the Alexandria database", "space_group": "P2_1/m", "cell": {"a": 6.607, "b": 6.781, "c": 9.538, "beta": 108.17}, "sites": [["Cs", "2e", 0.2361, 0.25, 0.4384], ["Pu", "2e", 0.2734, 0.25, 0.9506], ["Ge", "2e", 0.7226, 0.25, 0.8379], ["S", "2e", 0.9181, 0.25, 0.6872], ["S", "2e", 0.9335, 0.25, 0.07], ["S", "4f", 0.4955, 0.5046, 0.8057]]}}, "values": {"formation_energy_eV_per_atom": -1.398, "energy_above_hull_meV_per_atom": 0, "cohesive_energy_eV_per_atom": 4.38, "band_gap_eV": 0.82, "gap_is_direct": false, "least_direct_gap_eV": 0.85, "density_g_per_cm3": 4.93, "volume_Å3_per_atom": 27.83, "magnetic_order": "ferromagnetic", "kind_of_order_is_decided_in_this_method": false, "net_moment_μB_per_formula_unit": 5.0, "formation_energy_with_spin_orbit_eV_per_atom": -1.384, "band_gap_with_spin_orbit_eV": 0.65, "dimensions_of_bonding": 3, "is_polar": false, "nearest_neighbours_Å": {"Ge–S": 2.19, "Pu–S": 2.83, "Cs–S": 3.4}, "neighbours": {"Cs": "9 S (8 at 3.40 to 3.72 and 1 at 4.31 Å) and 3 Ge (1 at 3.96, 1 at 4.25 and 1 at 4.33 Å) [1 more S at 4.55 Å]", "Pu": "7 S at 2.83 to 3.03 Å", "Ge": "4 S (1 at 2.19, 1 at 2.21 and 2 at 2.22 Å) [GeS₄ tetrahedron, angles 102 to 116°]", "S1": "1 Ge at 2.22 Å, 2 Pu at 2.83 and 3.03 Å and 1 Cs at 3.40 Å", "S2": "1 Ge at 2.19 Å, 1 Pu at 2.84 Å and 4 Cs (3 at 3.57 to 3.62 and 1 at 4.31 Å)", "S3 and S4": "1 Ge at 2.21 to 2.22 Å, 2 Pu at 2.88 to 2.94 Å and 2 Cs at 3.62 to 3.72 Å"}, "shortest_distances_of_other_pairs_Å": {"Pu–Ge": 3.46}, "lowest_mixture_of_other_formulas": [{"formula": "Cs2Ge2S5", "space_group": "C2/c", "share_of_atoms": 0.643, "formation_energy_eV_per_atom": -0.951, "structure_is_from": "the Materials Project"}, {"formula": "Pu2S3", "space_group": "Pnma", "share_of_atoms": 0.357, "formation_energy_eV_per_atom": -2.157, "structure_is_by_analogy": true}], "energy_above_that_mixture_meV_per_atom": -17}, "notes_on_the_results": {"notes": ["The crystal's relaxation began in space group P2_1/m with 14 atoms in the primitive cell, and didn't keep that symmetry.", "Through its 7 S, Pu shares edges with 3 Pu and 3 Ge, and a corner with 1 Ge. Through its 4 S, Ge shares edges with 3 Pu, and a corner with 1 Pu. That count leaves out Cs.", "The formation energy is relative to bcc Cs, distorted δ-Pu (not its usual form, antiferromagnetic in r²SCAN+rVV10, unlike the real metal), diamond Ge and orthorhombic S₈.", "The magnetic order is undecided, since an order that lay near or below parallel spins in rougher runs has no final run on this structure.", "The band gap is indirect, from the zone-boundary point k = (0.5, 0, 0) to Γ. Both edges of the gap belong to the majority spin. The least direct gap within one spin lies at Γ. r²SCAN puts the filled 5f levels of plutonium too high and the empty ones too low, so the real gap may be much wider than r²SCAN's. Here k is in the reciprocal axes of the conventional cell."]}, "run_times": {"relaxation_and_ground_state": ["The learned potential PET-OMat, first guess at the structure, which DFT may not use (14 atoms): 8 s on 4 vCPUs (Intel Xeon).", "r²SCAN+rVV10 single point (14 atoms, 24 k-points, spin-polarised): 3.8 min on 4 vCPUs (Intel Xeon).", "r²SCAN+rVV10 single point, 23 runs (spin-polarised): from 25 s (14 atoms, 72 k-points, light settings) to 7.3 min (28 atoms, 64 k-points) on 16 vCPUs, summing to 50 min.", "r²SCAN+rVV10 relaxation, 3 runs (spin-polarised): from 4.8 min (14 atoms, 54 k-points, 9 steps) to 29 min (28 atoms, 36 k-points, 12 steps) on 16 vCPUs (Intel Xeon), summing to 39 min.", "r²SCAN+rVV10 single point with band energies, 3 runs (14 atoms, spin-polarised): from 1.7 min (32 k-points, bands at 15 k-points) to 5.0 min (112 k-points, bands at 195 k-points) on 16 vCPUs (Intel Xeon), summing to 11 min.", "r²SCAN+rVV10+SOC single point with band energies, 2 runs (14 atoms, 32 k-points): 7.6 min (bands at 15 k-points) and 31 min (with a search for the band edges over many further k-points) on 16 vCPUs (Intel Xeon).", "Together these used 37 vCPU-hours."]}}